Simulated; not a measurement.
{"subject": "A step of wet etching: the Zr–O bond of Zr(OH)₂F–OZr(OH)₃, attacked in water by F⁻, with 3 further water molecules", "context": "The cluster is a free molecule that stands for one site of ZrO₂, with no lattice to hold it. A metal starts with at most four neighbours here, fewer than it has in many solids, and so may react far more easily than its film. Its levels include its uptake of water, which is taken to be fast, so they aren't like for like with a nonmetal's. It can take up only the case's own few waters, which it shares with any second metal, so it may still have too few. The etchant is met in ammonium fluoride and buffered HF. Clusters and etchants are crossed systematically, so this needn't be a workable etch, and one step's rate isn't a film's etch rate.", "cluster_smiles": "[OH][Zr]([OH])([OH])[O:2][Zr:1]([OH])([OH])[F]", "etchant_smiles": "[F-:3]", "numbered_atoms": "1 is the centre, 2 leaves it, and 3 or an atom like it attacks. Protons on N, O, S and halogens are free to move, so the names are of the starting forms.", "total_charge": -1, "method": {"search": "A learned potential (OrbMol-v2), with a correction for the solvent that we fitted to DFT, searched at random for the complexes, intermediates and saddles, with protons passing directly or by way of the other molecules. It kept only paths on which the named etchant breaks the named bond, though a water may bind the centre too, and which leave the cluster's other bonds whole. So an attack by another of the molecules, on another bond or on a capping group may be faster. It also left out structures with a further bridge to a metal, which can be much lower. Most of that search ran on a quicker network that we taught to copy the potential, which then refined the lowest. A second search tried more of the waters on each metal, and other ways of sharing them and their protons, at the minima and saddles of the likelier paths, and a third did so again at those that then seemed to decide the barrier. DFT converged those that seemed clearly lower, and ωB97M-V chose among them. B3LYP-D4 binds each of a metal's ligands about 10 kJ/mol more weakly than ωB97M-V. That, and its liking for H₃O⁺, were then allowed for in choosing those forms, the paths and the side wells. All structures are closed shells, so no path by way of radicals, or of the solid's own electrons and holes, was searched.", "structures_and_vibrations": "B3LYP-D4 in PySCF, in a C-PCM continuum of water with SMD's radii (but at least 2 Å for metals), then converged the lowest candidates, followed each saddle downhill to both its ends by relaxations in short steps, and gave the vibrations, by differences of its forces. Its basis is def2-SVP on H to F, and def2-TZVP on heavier atoms without the main groups' f functions, with diffuse functions on N, chalcogens and halogens. Every structure, vibration and energy here is from DFT or beyond. ", "energies": "Final energies are single points by PySCF, in the def2-TZVPD basis with density fitting, in SMD's continuum of water at 25 °C, with SMD18's radii for Br and I and at least 2 Å for each metal. Elements past Kr have def2's scalar-relativistic core potentials, and there is no other relativity, no spin–orbit coupling and no counterpoise correction. The second continuum is C-PCM, with 1.2 times the van der Waals radii (1.32 Å for H, and at least 2.4 Å for metals) and no surface tensions. The values in a vacuum are on the same structures. There most ions with two or more negative charges don't bind their last electrons, which only the basis holds in. CCSD(T) is a composite estimate of its basis limit in a vacuum, with ωB97M-V's solvation energy added: Hartree–Fock in quadruple zeta, MP2's correlation extrapolated from triple and quadruple zeta (both by PySCF), and Psi4's DLPNO-CCSD(T) less its local MP2 in triple zeta, with its normal cut-offs, but for a tight one on pairs and looser ones on triples. The bases are jun-cc-pV(n+d)Z for H, B to F and Al to Cl, cc-pwCVnZ for the d block, and aug-cc-pwCVnZ less its highest diffuse shell for the heavier p block, with core potentials from Cu on. The d block's outer cores and the heavier p block's d shells are correlated, and other cores are frozen. On 14 small reactions of ours, the local approximation was 0.014 eV (0.6% of their mean size) from canonical CCSD(T) on average, and at most 0.04 eV (3%), and bound every complex a little too weakly.", "charges_and_bond_orders": "Charges, Wiberg's bond orders (both in intrinsic atomic orbitals) and frontier levels are ωB97M-V's in SMD. Atoms are numbered by their lines in that point's own structure, and angles are in degrees.", "free_energies": "A free energy adds to each method's energy the zero-point and thermal terms of a rigid rotor and harmonic oscillator, with Grimme's free-rotor entropy for soft modes, at 1 mol/L. Each state is the lowest arrangement that was found for it, with no symmetry number or entropy of conformers, so values are for one bond. Changes of conformer and of hydrogen bonds, the moves of protons away from an intermediate's centre or within the reactants' and products' complexes, and a metal's uptake of water are all taken to be fast.", "barriers_and_rates": "The barrier is the largest rise in free energy along the path, from the separate reactants, their complex, or any intermediate that is reached before that rise's top. B3LYP-D4, with estimated thermal terms, judges which minima off the path are so reached. But where such a minimum seemed deep enough to raise the barrier, and its way in lay within about 30 kJ/mol of that top, ωB97M-V at 25 °C settles it for all methods. Every method's barrier is along the path that is lowest by ωB97M-V, which needn't be its own lowest. Rates are Eyring's, with no tunnelling or recrossing. The continuum is that of pure water at 25 °C at every temperature, which is a rough stand-in for a hot or concentrated bath, and its own entropy is counted in the energy. Bringing molecules together costs a gas's entropy here, so a barrier from the separate reactants probably grows too fast with temperature, by roughly 15 kJ/mol in 100 K, and these rates give no reliable activation energy."}, "known_errors": "These calculations missed their check against measurements, in every method. On 31 measured rates of molecules in water, ωB97M-V's barriers are 13 kJ/mol (17%) off on average, which is over a hundredfold in rate. It orders 49 of 53 clearly different pairs of molecules' rates rightly, but its differences are about as far off as the measured ones are large. Against 19 etch rates of Si, Ge and their compounds, each taken as one site's barrier, it's 27 kJ/mol (30%) off, and orders only 16 of 21 clear pairs rightly, so it doesn't predict selectivities. Its 22 activation energies are 30 kJ/mol (51%) too low on average. No molecule tested an oxidation, fluoride's attack on Si, or any bond of Si or Ge but Si–O, and nothing tested HfO₂, ZrO₂, a low-k film or any III–V compound but AlN. For metals, ωB97M-V's barriers are 15 kJ/mol (29%) too low on average for eight exchanges on dissolved Al and Ga. Against nine etch rates of metals' oxides they are 44 (54%) too low, and order only 8 of 14 clear pairs rightly. In our own tests, three new searches in place of the one, with an earlier and less thorough way of following them up, moved 102 barriers by 4 kJ/mol (6%) on average, 13 of them by over 10, and by at most 26. Converging and vibrating the structures again in a triple-zeta basis on every atom moved 21 smaller cases' barriers by 1.2 kJ/mol (1.4%) on average, and by at most 4. The forces leave out the grid's response. Adding it, on a finer grid, moved 34 structures' free energies by 0.3 kJ/mol on average (0.4% of a typical barrier), and by at most 3.", "separate_reactants": {"about": "The zero of every level is the cluster alone at 1 mol/L, and the etchant together with its waters at 1 mol/L, each in the continuum. Its metal has taken up no more water there, so the other levels include any that it then binds.", "cluster": {"centre": "Zr6", "centre's_charge": 1.89, "centre's_neighbours": [{"atoms": "Zr6–O5", "group": "O(Zr), which leaves", "length_ang": 1.962, "bond_order": 0.92, "charge": -0.83, "hydrogen_bonds_accepted": 0}, {"atoms": "Zr6–O7", "group": "OH", "length_ang": 1.972, "bond_order": 0.91, "charge": -0.87, "hydrogen_bonds_accepted": 0, "angle_from_the_leaving_atom": 101}, {"atoms": "Zr6–O8", "group": "OH", "length_ang": 1.987, "bond_order": 0.87, "charge": -0.87, "hydrogen_bonds_accepted": 0, "angle_from_the_leaving_atom": 110}, {"atoms": "Zr6–F9", "group": "F", "length_ang": 1.979, "bond_order": 0.69, "charge": -0.58, "hydrogen_bonds_accepted": 0, "angle_from_the_leaving_atom": 112}], "highest_filled_eV": -11.0, "lowest_empty_eV": 0.505, "imaginary_modes_counted_as_real_per_cm": ["44i"]}, "etchant_with_its_waters": {"molecules": "F⁻ + 3 H₂O", "highest_filled_eV": -11.043, "imaginary_modes_counted_as_real_per_cm": ["44i"]}}, "mechanism": "binding first: the metal takes a new group, beside its waters or in place of one, and the bond breaks afterwards", "lowest_path_found": [{"point": "the reactants' complex", "molecules": "Zr₂H₁₁O₉F + F⁻", "free_energy_at_25_C_kJ_per_mol": {"ωB97M-V": -49.0, "PBE0-D3(BJ)": -29.9, "r²SCAN-D4": -51.9, "LC-ωPBE-D3(BJ)": -39.3, "ωB97M-V in C-PCM": -95.4}, "energy_without_thermal_terms_by_ωB97M-V_kJ_per_mol": -150.6, "centre": "Zr6", "centre's_charge": 1.73, "centre's_neighbours": [{"atoms": "Zr6–O5", "group": "O(Zr), which leaves", "length_ang": 2.035, "bond_order": 0.75, "charge": -0.86, "hydrogen_bonds_accepted": 0}, {"atoms": "Zr6–O7", "group": "OH", "length_ang": 2.016, "bond_order": 0.84, "charge": -0.87, "hydrogen_bonds_accepted": 0, "angle_from_the_leaving_atom": 98}, {"atoms": "Zr6–O8", "group": "OH", "length_ang": 2.014, "bond_order": 0.84, "charge": -0.9, "hydrogen_bonds_accepted": 0, "angle_from_the_leaving_atom": 97}, {"atoms": "Zr6–F9", "group": "F", "length_ang": 2.035, "bond_order": 0.59, "charge": -0.63, "hydrogen_bonds_accepted": 0, "angle_from_the_leaving_atom": 158}, {"atoms": "Zr6–O11", "group": "OH₂", "length_ang": 2.326, "bond_order": 0.31, "charge": -0.73, "hydrogen_bonds_accepted": 0, "angle_from_the_leaving_atom": 81}, {"atoms": "Zr6–O13", "group": "OH₂", "length_ang": 2.396, "bond_order": 0.27, "charge": -0.76, "hydrogen_bonds_accepted": 0, "angle_from_the_leaving_atom": 85}]}, {"point": "saddle 1", "what": "Between the two ends of its descents, Zr6–F10 forms.", "unstable_mode_per_cm": "72i", "that_mode_mostly_changes": ["Zr6–F10"], "free_energy_at_25_C_kJ_per_mol": {"ωB97M-V": -45.3, "PBE0-D3(BJ)": -22.9, "r²SCAN-D4": -44.8, "LC-ωPBE-D3(BJ)": -40.0, "ωB97M-V in C-PCM": -95.3}, "energy_without_thermal_terms_by_ωB97M-V_kJ_per_mol": -115.6, "centre": "Zr6", "centre's_charge": 1.82, "centre's_neighbours": [{"atoms": "Zr6–O5", "group": "OH(Zr), which leaves", "length_ang": 2.175, "bond_order": 0.46, "charge": -0.83, "hydrogen_bonds_accepted": 0}, {"atoms": "Zr6–O7", "group": "OH", "length_ang": 1.988, "bond_order": 0.89, "charge": -0.85, "hydrogen_bonds_accepted": 0, "angle_from_the_leaving_atom": 93}, {"atoms": "Zr6–O8", "group": "OH", "length_ang": 2.073, "bond_order": 0.65, "charge": -0.86, "hydrogen_bonds_accepted": 1, "angle_from_the_leaving_atom": 82}, {"atoms": "Zr6–F9", "group": "F", "length_ang": 2.018, "bond_order": 0.63, "charge": -0.61, "hydrogen_bonds_accepted": 0, "angle_from_the_leaving_atom": 168}, {"atoms": "Zr6–F10", "group": "F", "length_ang": 3.382, "bond_order": 0.04, "charge": -0.69, "hydrogen_bonds_accepted": 1, "angle_from_the_leaving_atom": 91}, {"atoms": "Zr6–O13", "group": "OH", "length_ang": 2.008, "bond_order": 0.82, "charge": -0.88, "hydrogen_bonds_accepted": 0, "angle_from_the_leaving_atom": 89}], "other_imaginary_modes_counted_as_real_per_cm": ["12i"]}, {"point": "intermediate 1", "what": "an intermediate with the bond whole, and a new group other than water on the metal", "molecules": "Zr₂H₁₁O₉F₂⁻", "free_energy_at_25_C_kJ_per_mol": {"ωB97M-V": -117.0, "PBE0-D3(BJ)": -85.3, "r²SCAN-D4": -110.7, "LC-ωPBE-D3(BJ)": -108.4, "ωB97M-V in C-PCM": -183.3}, "energy_without_thermal_terms_by_ωB97M-V_kJ_per_mol": -195.3, "centre": "Zr6", "centre's_charge": 1.77, "centre's_neighbours": [{"atoms": "Zr6–O5", "group": "OH(Zr), which leaves", "length_ang": 2.222, "bond_order": 0.41, "charge": -0.84, "hydrogen_bonds_accepted": 0}, {"atoms": "Zr6–O7", "group": "OH", "length_ang": 2.033, "bond_order": 0.79, "charge": -0.89, "hydrogen_bonds_accepted": 0, "angle_from_the_leaving_atom": 172}, {"atoms": "Zr6–O8", "group": "OH", "length_ang": 2.117, "bond_order": 0.57, "charge": -0.88, "hydrogen_bonds_accepted": 1, "angle_from_the_leaving_atom": 86}, {"atoms": "Zr6–F9", "group": "F", "length_ang": 2.037, "bond_order": 0.6, "charge": -0.63, "hydrogen_bonds_accepted": 0, "angle_from_the_leaving_atom": 96}, {"atoms": "Zr6–F10", "group": "F", "length_ang": 2.041, "bond_order": 0.58, "charge": -0.63, "hydrogen_bonds_accepted": 0, "angle_from_the_leaving_atom": 81}, {"atoms": "Zr6–O13", "group": "OH", "length_ang": 2.1, "bond_order": 0.6, "charge": -0.87, "hydrogen_bonds_accepted": 1, "angle_from_the_leaving_atom": 84}]}, {"point": "saddle 2", "what": "Between the two ends of its descents, Zr6–O5 breaks.", "unstable_mode_per_cm": "54i", "that_mode_mostly_changes": ["O5–Zr6"], "free_energy_at_25_C_kJ_per_mol": {"ωB97M-V": -60.5, "PBE0-D3(BJ)": -34.5, "r²SCAN-D4": -57.9, "LC-ωPBE-D3(BJ)": -50.8, "ωB97M-V in C-PCM": -114.9}, "energy_without_thermal_terms_by_ωB97M-V_kJ_per_mol": -144.9, "centre": "Zr6", "centre's_charge": 1.84, "centre's_neighbours": [{"atoms": "Zr6–O5", "group": "OH(Zr), which leaves", "length_ang": 3.286, "bond_order": 0.05, "charge": -0.9, "hydrogen_bonds_accepted": 0}, {"atoms": "Zr6–O7", "group": "OH", "length_ang": 1.986, "bond_order": 0.89, "charge": -0.85, "hydrogen_bonds_accepted": 0, "angle_from_the_leaving_atom": 171}, {"atoms": "Zr6–O8", "group": "OH", "length_ang": 2.066, "bond_order": 0.66, "charge": -0.87, "hydrogen_bonds_accepted": 1, "angle_from_the_leaving_atom": 78}, {"atoms": "Zr6–F9", "group": "F", "length_ang": 2.02, "bond_order": 0.63, "charge": -0.61, "hydrogen_bonds_accepted": 0, "angle_from_the_leaving_atom": 82}, {"atoms": "Zr6–F10", "group": "F", "length_ang": 2.016, "bond_order": 0.6, "charge": -0.6, "hydrogen_bonds_accepted": 1, "angle_from_the_leaving_atom": 59}, {"atoms": "Zr6–O13", "group": "OH", "length_ang": 2.079, "bond_order": 0.64, "charge": -0.87, "hydrogen_bonds_accepted": 1, "angle_from_the_leaving_atom": 81}]}, {"point": "the products' complex", "molecules": "ZrH₆O₄F₂ + ZrH₅O₅⁻", "free_energy_at_25_C_kJ_per_mol": {"ωB97M-V": -69.3, "PBE0-D3(BJ)": -47.0, "r²SCAN-D4": -68.6, "LC-ωPBE-D3(BJ)": -61.2, "ωB97M-V in C-PCM": -130.7}, "energy_without_thermal_terms_by_ωB97M-V_kJ_per_mol": -148.6, "centre": "Zr6", "centre's_charge": 1.76, "centre's_neighbours": [{"atoms": "Zr6–O5", "group": "OH(Zr), which leaves", "length_ang": 4.27, "bond_order": 0, "charge": -0.86, "hydrogen_bonds_accepted": 1}, {"atoms": "Zr6–O7", "group": "OH₂", "length_ang": 2.304, "bond_order": 0.32, "charge": -0.75, "hydrogen_bonds_accepted": 0}, {"atoms": "Zr6–O8", "group": "OH", "length_ang": 2.016, "bond_order": 0.82, "charge": -0.88, "hydrogen_bonds_accepted": 0}, {"atoms": "Zr6–F9", "group": "F", "length_ang": 2.038, "bond_order": 0.57, "charge": -0.64, "hydrogen_bonds_accepted": 0}, {"atoms": "Zr6–F10", "group": "F", "length_ang": 2.008, "bond_order": 0.64, "charge": -0.6, "hydrogen_bonds_accepted": 0}, {"atoms": "Zr6–O11", "group": "OH", "length_ang": 1.981, "bond_order": 0.91, "charge": -0.87, "hydrogen_bonds_accepted": 0}, {"atoms": "Zr6–O13", "group": "OH₂", "length_ang": 2.266, "bond_order": 0.35, "charge": -0.74, "hydrogen_bonds_accepted": 0}], "imaginary_modes_counted_as_real_per_cm": ["12i"]}], "barrier": {"at_25_C_kJ_per_mol": {"ωB97M-V": 56.5, "PBE0-D3(BJ)": 50.8, "r²SCAN-D4": 52.8, "LC-ωPBE-D3(BJ)": 57.5, "ωB97M-V in C-PCM": 68.3}, "range_over_the_methods_kJ_per_mol": 17.5, "that_range_as_percent_of_ωB97M-V's_barrier": 31, "by_ωB97M-V_it_runs": "from intermediate 1 to saddle 2", "its_parts_by_ωB97M-V_kJ_per_mol": {"energy_in_a_vacuum": 52.8, "the_continuum": -2.4, "zero_point_energy": 3.1, "thermal_enthalpy": -2.7, "minus_T_times_entropy": 5.8}, "the_same_rise_by_the_structures'_B3LYP-D4_kJ_per_mol": 55.9}, "rates": [{"celsius": 25, "barrier_by_ωB97M-V_kJ_per_mol": 56.5, "log10_of_the_rate_per_second_with_1_mol_per_L_of_etchant": {"ωB97M-V": 2.9, "PBE0-D3(BJ)": 3.9, "r²SCAN-D4": 3.5, "LC-ωPBE-D3(BJ)": 2.7, "ωB97M-V in C-PCM": 0.8}}, {"celsius": 80, "barrier_by_ωB97M-V_kJ_per_mol": 57.5, "log10_of_the_rate_per_second_with_1_mol_per_L_of_etchant": {"ωB97M-V": 4.4, "PBE0-D3(BJ)": 5.2, "r²SCAN-D4": 4.9, "LC-ωPBE-D3(BJ)": 4.2, "ωB97M-V in C-PCM": 2.6}}], "another_path": {"mechanism": "binding first: the metal takes a new group, beside its waters or in place of one, and the bond breaks afterwards", "points": ["the reactants' complex", {"point": "saddle 3", "what": "Between the two ends of its descents, Zr6–F10 forms.", "unstable_mode_per_cm": "94i", "that_mode_mostly_changes": ["Zr6–F10"], "free_energy_at_25_C_kJ_per_mol": {"ωB97M-V": -36.5, "PBE0-D3(BJ)": -14.4, "r²SCAN-D4": -37.2, "LC-ωPBE-D3(BJ)": -27.1, "ωB97M-V in C-PCM": -95.6}, "energy_without_thermal_terms_by_ωB97M-V_kJ_per_mol": -122.3, "centre": "Zr6", "centre's_charge": 1.77, "centre's_neighbours": [{"atoms": "Zr6–O5", "group": "O(Zr), which leaves", "length_ang": 1.951, "bond_order": 0.96, "charge": -0.86, "hydrogen_bonds_accepted": 0}, {"atoms": "Zr6–O7", "group": "OH", "length_ang": 1.99, "bond_order": 0.89, "charge": -0.86, "hydrogen_bonds_accepted": 0, "angle_from_the_leaving_atom": 108}, {"atoms": "Zr6–O8", "group": "OH", "length_ang": 2.059, "bond_order": 0.7, "charge": -0.85, "hydrogen_bonds_accepted": 1, "angle_from_the_leaving_atom": 91}, {"atoms": "Zr6–F9", "group": "F", "length_ang": 2.025, "bond_order": 0.6, "charge": -0.62, "hydrogen_bonds_accepted": 0, "angle_from_the_leaving_atom": 144}, {"atoms": "Zr6–F10", "group": "F", "length_ang": 2.976, "bond_order": 0.07, "charge": -0.7, "hydrogen_bonds_accepted": 2, "angle_from_the_leaving_atom": 75}, {"atoms": "Zr6–O13", "group": "OH₂", "length_ang": 2.311, "bond_order": 0.3, "charge": -0.75, "hydrogen_bonds_accepted": 0, "angle_from_the_leaving_atom": 88}]}, {"point": "intermediate 2", "what": "an intermediate with the bond whole, and a new group other than water on the metal", "molecules": "Zr₂H₁₁O₉F₂⁻", "free_energy_at_25_C_kJ_per_mol": {"ωB97M-V": -106.3, "PBE0-D3(BJ)": -75.2, "r²SCAN-D4": -101.1, "LC-ωPBE-D3(BJ)": -94.2, "ωB97M-V in C-PCM": -170.8}, "energy_without_thermal_terms_by_ωB97M-V_kJ_per_mol": -189.7, "centre": "Zr6", "centre's_charge": 1.74, "centre's_neighbours": [{"atoms": "Zr6–O5", "group": "O(Zr), which leaves", "length_ang": 1.956, "bond_order": 0.97, "charge": -0.85, "hydrogen_bonds_accepted": 0}, {"atoms": "Zr6–O7", "group": "OH", "length_ang": 2.114, "bond_order": 0.58, "charge": -0.9, "hydrogen_bonds_accepted": 1, "angle_from_the_leaving_atom": 97}, {"atoms": "Zr6–O8", "group": "OH", "length_ang": 2.095, "bond_order": 0.61, "charge": -0.89, "hydrogen_bonds_accepted": 1, "angle_from_the_leaving_atom": 93}, {"atoms": "Zr6–F9", "group": "F", "length_ang": 2.035, "bond_order": 0.6, "charge": -0.63, "hydrogen_bonds_accepted": 0, "angle_from_the_leaving_atom": 101}, {"atoms": "Zr6–F10", "group": "F", "length_ang": 2.041, "bond_order": 0.59, "charge": -0.64, "hydrogen_bonds_accepted": 0, "angle_from_the_leaving_atom": 100}, {"atoms": "Zr6–O11", "group": "OH₂", "length_ang": 2.423, "bond_order": 0.23, "charge": -0.72, "hydrogen_bonds_accepted": 0, "angle_from_the_leaving_atom": 176}]}, {"point": "saddle 4", "what": "Between the two ends of its descents, H14 moves from O7 to O5.", "unstable_mode_per_cm": "1326i", "that_mode_mostly_changes": ["O7–H14", "O5–H14"], "free_energy_at_25_C_kJ_per_mol": {"ωB97M-V": -50.8, "PBE0-D3(BJ)": -26.1, "r²SCAN-D4": -53.8, "LC-ωPBE-D3(BJ)": -43.4, "ωB97M-V in C-PCM": -117.2}, "energy_without_thermal_terms_by_ωB97M-V_kJ_per_mol": -131.3, "centre": "Zr6", "centre's_charge": 1.81, "centre's_neighbours": [{"atoms": "Zr6–O5", "group": "OH(Zr), which leaves", "length_ang": 2.142, "bond_order": 0.53, "charge": -0.89, "hydrogen_bonds_accepted": 0}, {"atoms": "Zr6–O4", "group": "OH", "length_ang": 2.055, "bond_order": 0.71, "charge": -0.86, "hydrogen_bonds_accepted": 1, "angle_from_the_leaving_atom": 93}, {"atoms": "Zr6–O7", "group": "OH", "length_ang": 2.347, "bond_order": 0.32, "charge": -0.89, "hydrogen_bonds_accepted": 1, "angle_from_the_leaving_atom": 62}, {"atoms": "Zr6–O8", "group": "OH", "length_ang": 2.076, "bond_order": 0.66, "charge": -0.87, "hydrogen_bonds_accepted": 1, "angle_from_the_leaving_atom": 88}, {"atoms": "Zr6–F9", "group": "F", "length_ang": 2.012, "bond_order": 0.64, "charge": -0.6, "hydrogen_bonds_accepted": 0, "angle_from_the_leaving_atom": 153}, {"atoms": "Zr6–F10", "group": "F", "length_ang": 2.028, "bond_order": 0.61, "charge": -0.62, "hydrogen_bonds_accepted": 0, "angle_from_the_leaving_atom": 96}], "other_changing_bonds": [{"atoms": "O5–H14", "length_ang": 1.204, "bond_order": 0.41}, {"atoms": "O7–H14", "length_ang": 1.246, "bond_order": 0.39}], "other_imaginary_modes_counted_as_real_per_cm": ["11i"]}, "intermediate 1", "saddle 2", "the products' complex"], "barrier_at_25_C_kJ_per_mol": {"ωB97M-V": 56.5, "PBE0-D3(BJ)": 50.8, "r²SCAN-D4": 52.8, "LC-ωPBE-D3(BJ)": 57.5, "ωB97M-V in C-PCM": 68.3}}, "net_reaction": {"about": "That bond's reaction with the neutral reagent, between separate molecules in the continuum with no explicit water, each at 1 mol/L but for water, which is pure. Against eight measured equilibria, ωB97M-V's net reactions are 28 kJ/mol (109%) too favourable for the four in which HF replaces a borate's OH, and 6 (47%) off on average for the rest. Against the NBS tables (Wagman et al., J. Phys. Chem. Ref. Data 11, Suppl. 2, 1982), ωB97M-V in SMD hydrates a lone HF 14 kJ/mol (43%) too weakly, and a water 4 kJ/mol (16%) too strongly, which by itself makes the side with HF too high.", "smiles": "F + [OH][Zr]([OH])([OH])[O][Zr]([OH])([OH])[F] >> [OH][Zr]([OH])([F])[F] + [OH][Zr]([OH])([OH])[OH]", "free_energy_at_25_C_kJ_per_mol": {"ωB97M-V": -47.7, "PBE0-D3(BJ)": -43.3, "r²SCAN-D4": -46.4, "LC-ωPBE-D3(BJ)": -50.5, "CCSD(T)": -36.4, "ωB97M-V in C-PCM": -47.3}, "energy_without_thermal_terms_by_ωB97M-V_kJ_per_mol": -23.4}, "other_saddles_or_held_points": {"about": "These are the structures' own B3LYP-D4 energies, with no thermal terms, above the reactants' complex. None is on the paths above.", "list": [{"between": ["the products' complex", "an intermediate with the bond whole, and a new group other than water on the metal"], "is_a_saddle": true, "energy_kJ_per_mol": 23.3, "changing_bonds_ang": ["O–Zr 2.69"]}, {"between": ["intermediate 1", "an intermediate with the bond whole, and a new group other than water on the metal"], "is_a_saddle": true, "energy_kJ_per_mol": 37.4, "changing_bonds_ang": ["O–H 1.27", "O–H 1.08", "O–H 1.17", "O–H 1.40"]}]}, "starts_in_the_search": 10866, "series": ["M(OH)₂F–OM(OH)₃, in which what changes is the element M", "Zr(OH)₂F–OZr(OH)₃ with each etchant"], "structures_ang": {"the separate cluster": ["O -1.577 0.491 2.424", "Zr -0.079 -0.355 1.436", "O 1.293 -1.060 2.689", "O -0.789 -1.814 0.250", "O 0.765 0.871 0.144", "Zr 0.902 0.878 -1.814", "O 0.006 -0.820 -2.263", "O -0.091 2.435 -2.547", "F 2.786 0.893 -2.419", "H -2.021 1.339 2.286", "H 1.178 -1.273 3.626", "H -0.999 -2.724 0.506", "H -0.352 -1.340 -1.506", "H -1.022 2.478 -2.811"], "the reactants' complex": ["O 1.148 1.900 0.824", "Zr 0.185 1.463 -0.938", "O -0.355 2.906 -2.229", "O 2.006 0.825 -1.705", "O -0.492 -0.361 -1.042", "Zr -0.169 -2.049 0.047", "O -0.501 -3.401 -1.412", "O -1.953 -2.095 0.979", "F 0.852 -3.383 1.195", "F -2.078 0.348 2.195", "O 2.027 -1.532 -0.521", "O -1.728 1.883 0.261", "O 0.318 -0.559 1.859", "H 0.729 2.519 1.441", "H -0.990 2.833 -2.956", "H 2.793 1.389 -1.682", "H -0.913 -3.241 -2.272", "H -2.226 -1.284 1.462", "H 2.742 -1.648 0.123", "H 2.163 -0.641 -0.970", "H -1.904 1.275 1.070", "H -1.896 2.793 0.550", "H -0.576 -0.191 2.122", "H 0.820 0.251 1.599"], "saddle 1": ["O 1.753 0.983 -2.456", "Zr -0.049 0.378 -1.773", "O -1.051 2.071 -2.279", "O -0.652 -0.663 -3.404", "O -0.033 1.212 0.263", "Zr 0.172 0.352 2.249", "O -0.133 2.091 3.164", "O -1.636 -0.534 1.756", "F 0.210 -0.808 3.900", "F 0.540 -2.740 0.930", "O 1.048 -1.269 -0.822", "O -1.802 -0.721 -0.801", "O 2.109 -0.007 1.862", "H 2.595 0.518 -2.356", "H -1.135 2.902 -1.792", "H -1.469 -1.166 -3.521", "H 0.575 2.713 3.387", "H -1.943 -1.294 2.271", "H 1.978 -1.389 -1.062", "H 0.788 -2.013 0.060", "H -2.007 -1.623 -1.089", "H -1.798 -0.717 0.218", "H 2.392 -0.361 1.005", "H -0.453 2.085 0.292"], "intermediate 1": ["O 2.661 1.394 1.641", "Zr 0.683 1.011 1.597", "O 0.021 2.796 2.256", "O 0.614 -0.061 3.306", "O 0.933 -0.705 0.289", "Zr 0.071 -1.655 -1.525", "O -0.918 -2.636 -3.006", "O 0.054 0.296 -2.345", "F 1.847 -1.899 -2.493", "F 0.498 -3.332 -0.443", "O -1.529 0.429 1.315", "O 0.371 1.949 -0.451", "O -1.762 -1.253 -0.583", "H 3.373 0.834 1.304", "H -0.453 3.515 1.818", "H -0.168 -0.499 3.670", "H -1.855 -2.869 -3.046", "H 0.697 0.500 -3.040", "H -1.700 -0.235 0.550", "H -2.151 1.162 1.197", "H 0.225 1.319 -1.257", "H -0.279 2.664 -0.522", "H -2.622 -1.323 -1.019", "H 1.388 -1.403 0.788"], "saddle 2": ["O 2.628 1.952 1.449", "Zr 0.847 1.003 1.678", "O -0.291 2.596 2.280", "O 1.149 0.351 3.581", "O 1.337 -0.763 0.775", "Zr -0.306 -1.847 -1.857", "O -1.292 -2.765 -3.316", "O 0.262 0.049 -2.449", "F 1.538 -2.476 -2.390", "F -0.145 -2.988 -0.203", "O -1.250 0.021 1.503", "O 0.361 1.742 -0.472", "O -1.861 -0.898 -0.856", "H 2.895 2.435 0.655", "H -1.246 2.732 2.272", "H 1.567 -0.502 3.767", "H -2.246 -2.696 -3.468", "H 1.054 0.140 -2.999", "H -1.509 -0.353 0.597", "H -1.999 0.560 1.798", "H 0.317 1.100 -1.254", "H -0.371 2.366 -0.576", "H -2.299 -0.154 -1.294", "H 0.860 -1.606 0.780"], "the products' complex": ["O 1.326 -1.608 1.468", "Zr -0.318 -2.266 0.446", "O 0.588 -3.800 -0.456", "O -1.661 -3.530 1.315", "O -0.723 -1.339 -1.369", "Zr 0.867 2.476 -0.295", "O -0.651 1.809 1.305", "O 2.069 3.073 -1.799", "F -0.661 3.761 -0.703", "F 1.603 3.707 1.110", "O 1.822 0.815 0.213", "O -1.352 -0.648 1.333", "O -0.386 1.181 -1.669", "H 2.139 -2.132 1.438", "H 0.902 -4.543 -0.979", "H -2.314 -3.159 1.926", "H -1.465 2.333 1.359", "H 1.959 3.847 -2.368", "H 1.687 -0.042 0.675", "H -0.521 0.173 -1.548", "H -2.314 -0.670 1.425", "H -0.435 -1.805 -2.167", "H -0.937 0.820 1.324", "H -1.227 1.547 -1.982"], "saddle 3": ["O 2.345 1.047 -2.038", "Zr 0.471 0.311 -1.736", "O -0.620 1.901 -2.385", "O 0.361 -0.757 -3.474", "O 0.354 0.685 0.253", "Zr 0.133 0.078 2.094", "O 1.448 1.058 3.221", "O 1.069 -1.700 1.642", "F -1.091 -0.916 3.364", "F -2.576 -0.129 0.878", "O 1.409 -1.689 -0.943", "O -1.492 -0.839 -1.250", "O -1.588 1.606 2.300", "H 2.833 1.567 -1.386", "H -0.966 2.589 -1.799", "H 0.120 -1.669 -3.682", "H 2.147 1.635 2.879", "H 1.005 -2.501 2.180", "H 1.295 -1.813 0.052", "H 1.110 -2.508 -1.365", "H -2.153 -0.928 -1.951", "H -1.979 -0.549 -0.402", "H -1.435 2.455 1.856", "H -2.200 1.063 1.691"], "intermediate 2": ["O 3.393 -1.166 -0.777", "Zr 1.988 -0.551 0.578", "O 3.144 0.904 1.411", "O 2.275 -2.030 1.949", "O 0.192 0.053 1.299", "Zr -1.614 0.550 0.735", "O -1.062 1.605 -1.012", "O -1.820 -1.166 -0.450", "F -2.736 -0.237 2.239", "F -1.788 2.364 1.653", "O -3.841 1.034 -0.089", "O 1.439 0.918 -1.161", "O 0.624 -1.997 -0.665", "H 3.370 -1.365 -1.722", "H 2.825 1.505 2.098", "H 2.990 -2.678 1.887", "H -3.894 1.708 -0.785", "H -2.445 -1.275 -1.179", "H 1.672 0.649 -2.062", "H -4.519 1.278 0.561", "H 0.473 1.229 -1.183", "H -1.192 2.562 -1.067", "H -0.356 -1.734 -0.674", "H 0.881 -2.159 -1.585"], "saddle 4": ["O 0.170 2.083 0.400", "Zr -1.026 0.881 -1.236", "O -2.347 2.418 -1.092", "O -0.620 -1.520 2.154", "O 0.245 -0.638 -0.640", "Zr 1.136 -1.536 1.088", "O 2.478 -1.284 -0.821", "O 1.616 0.380 1.726", "F 2.702 -2.213 2.156", "F 0.806 -3.456 0.520", "O 0.207 1.679 -2.626", "O -2.214 -0.269 -2.413", "O -2.085 0.169 0.710", "H 1.337 -0.862 -1.092", "H -2.705 2.940 -0.363", "H 0.791 1.496 0.944", "H 2.679 -2.096 -1.309", "H 2.222 0.672 2.419", "H 1.132 1.433 -2.761", "H 0.704 2.817 0.061", "H -1.972 -1.162 -2.694", "H -1.583 -0.450 1.320", "H -2.514 0.835 1.267", "H -1.159 -2.316 2.283"]}, "run_times": ["search by a learned potential (OrbMol-v2) plus a model of solvation (24 atoms): 890 s on 32 vCPUs (AMD EPYC).", "convergence of saddles, with the descents to their ends, by B3LYP-D4 in C-PCM water, in PySCF, 13 runs (24 atoms): 686 to 1,553 s each on 8 vCPUs (AMD EPYC, Intel Xeon).", "relaxation of the lowest candidates by B3LYP-D4 in C-PCM water, in PySCF, 7 runs (14 to 24 atoms): 286 to 647 s each on 8 vCPUs (AMD EPYC, Intel Xeon).", "search by a learned potential (OrbMol-v2) plus a model of solvation, 5 runs (10 to 24 atoms): 97 to 1,600 s each on 16 vCPUs (AMD EPYC, Intel Xeon).", "vibrations by B3LYP-D4 in C-PCM water, in PySCF, 11 runs (14 to 24 atoms): 201 to 2,186 s each on 16 vCPUs (AMD EPYC, Intel Xeon).", "def2-TZVPD single points in PySCF, in four functionals in SMD water, and in ωB97M-V also in C-PCM and a vacuum, 16 runs (24 atoms): 547 to 867 s each on 8 vCPUs (AMD EPYC, Intel Xeon).", "relaxation of the lowest candidates by B3LYP-D4 in C-PCM water, in PySCF, 4 runs (2 to 10 atoms): 12 to 284 s each on 4 vCPUs (AMD EPYC, Intel Xeon).", "vibrations by B3LYP-D4 in C-PCM water, in PySCF, 4 runs (2 to 10 atoms): 7 to 128 s each on 4 vCPUs (AMD EPYC, Intel Xeon).", "search by a learned potential (OrbMol-v2) plus a model of solvation, 3 runs (2 to 9 atoms): 11 to 228 s each on 4 vCPUs (AMD EPYC).", "def2-TZVPD single points in PySCF, in four functionals in SMD water, and in ωB97M-V also in C-PCM and a vacuum, 5 runs (2 to 14 atoms): 11 to 494 s each on 4 vCPUs (AMD EPYC, Intel Xeon)."]}